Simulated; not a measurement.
{"property": "how strain changes a point defect's energies", "host": "C11b MoSi2", "formula": "MoSi2", "defect": "Be on a site of Mo", "symbol": "Be_Mo", "method": "Plane-wave PAW DFT, in a supercell of 108 sites with 6×6×4 k-points, Methfessel–Paxton smearing of 0.2 eV and the defect's own symmetry, at 0 K and without vibrations, dispersion or spin–orbit coupling. It started on that site and was rattled and relaxed, and no other site was searched. PBEsol relaxed the atoms to 0.005 eV/Å without strain, and to 0.01 at each strain of the series. r²SCAN and RPBE each moved the atoms again, without strain. Each method has its own lattice and elastic constants, and its cutoff's middle is 390 eV in PBEsol, 450 eV in r²SCAN and 390 eV in RPBE. Each relaxed cell was searched for lower electronic states of that symmetry. A strained one starts from the unstrained structure and magnetic order, so another form may come lower under strain. Dipoles come from the stress less the perfect supercell's, averaged over the defect's own symmetry.", "known_error": "On about 4×4×4 k-points the main method (PBEsol, or RPBE in Fe, Co and Ni) missed 63 measured volumes of solutes and vacancies in elemental metals by just over 25% of their mean size on average, with every clear sign right, which narrowly fails a mark that was set beforehand. It was worst in iron and for both vacancies that were checked, whose contractions came out about twice the measured ones. No compound was checked. The series' departures from straight lines depend on the k-mesh, and are unsure.", "definitions": "Strain and stress are positive in tension. The conventional cell's a lies along x and its b in the plane of x and y, and tensors are listed as xx, yy, zz, yz, xz and xy. The elastic dipole is minus the formation energy's slope in the strain, with the atoms' chemical potentials fixed. The relaxation volume is that energy's slope in the pressure, where 1 Å³ is 6.24 meV/GPa. It's the crystal's change of volume at a fixed number of sites. An atom's listed neighbours are only its nearest, and may leave out bonds that are over about a tenth longer. Under biaxial strain the crystal is a film on the named plane with a free face, and under uniaxial stress a bar along the named direction with free sides, both by linear elasticity.", "notes": ["In this host the slopes under biaxial strain or uniaxial stress may depend on the k-mesh. In three of eight repeats on a finer k-mesh in non-cubic metals, a single defect's slope under biaxial strain or uniaxial stress moved by 12 to 17%, while its volume held."], "host_crystal": {"space_group": "I4/mmm", "a_b_c_Å": {"PBEsol": [3.19, 3.19, 7.82], "r²SCAN": [3.202, 3.202, 7.818], "RPBE": [3.231, 3.231, 7.904]}, "volume_per_atom_Å3": {"PBEsol": 13.27, "r²SCAN": 13.36, "RPBE": 13.75}, "bulk_modulus_GPa": {"PBEsol": 219, "r²SCAN": 218, "RPBE": 198}, "elastic_constants_in_PBEsol_GPa": {"C11": 416, "C12": 121, "C13": 95, "C33": 523, "C44": 206, "C66": 201}}, "structure_in_PBEsol": {"point_group_within_0.04_Å": "4/mmm", "in_words": "One Be has 10 Si at 2.62 Å, and lies on a site of Mo, which in the perfect crystal has 10 neighbours at a mean 2.60 Å.", "nearest_atoms_Å": ["Be 0.00 0.00 0.00", "Si 0.00 0.00 2.62", "Si 1.61 -1.61 -1.29", "Si 1.61 -1.61 1.29", "Si -1.61 1.61 -1.29", "Si -1.61 1.61 1.29", "Si -1.61 -1.61 -1.29", "Si -1.61 -1.61 1.29", "Si 0.00 0.00 -2.62", "Si 1.61 1.61 -1.29", "Si 1.61 1.61 1.29"]}, "Bader_charges_and_volumes_in_PBEsol": "Be +1.28 e and 4.0 Å³; the perfect host's Mo +0.04 e and 14.7 Å³; the perfect host's Si -0.02 e and 12.6 Å³", "elastic_dipole_eV": {"PBEsol": [0.5, 0.5, -4.9, 0.0, 0.0, 0.0], "r²SCAN": [0.5, 0.5, -5.3, 0.0, 0.0, 0.0], "RPBE": [0.6, 0.6, -4.8, 0.0, 0.0, 0.0]}, "relaxation_volume_Å3": {"PBEsol": -0.8, "r²SCAN": -0.9, "RPBE": -0.8}, "slopes_of_the_formation_energy": {"meV_per_%_of_biaxial_strain": {"(0 0 1)": {"PBEsol": -27, "r²SCAN": -28, "RPBE": -28}}, "meV_per_%_of_strain_under_uniaxial_stress": {"[1 0 0]": {"PBEsol": -10, "r²SCAN": -11, "RPBE": -11}}}, "agreement_of_the_methods": "Each of the defect's volumes and slopes has 3 methods. Of the 3 that aren't close to zero, they agree on every sign, and their range is a median 4% of the largest size.", "series_in_PBEsol": {"hydrostatic_pressure": {"volume_change_%": [-1.5, 0.0, 1.5], "pressure_GPa": [3.39, 0.0, -3.16], "defect": {"change_in_formation_energy_meV": [-21, 0, 11], "mean_distance_from_Be_to_its_10_nearest_Si_Å": [2.599, 2.616, 2.633]}}, "biaxial_strain_on_(0 0 1)": {"strain_%": [-2.0, -1.0, 0.0, 1.0, 2.0], "stress_GPa": [-10.84, -5.22, 0.0, 4.82, 9.27], "volume_change_per_unit_strain": 1.64, "defect": {"change_in_formation_energy_meV": [-21, 9, 0, -46, -130], "mean_distance_from_Be_to_its_10_nearest_Si_Å": [2.58, 2.598, 2.616, 2.634, 2.652]}}, "uniaxial_stress_along_[1 0 0]": {"strain_%": [-1.0, 0.0, 1.0], "stress_GPa": [-3.78, 0.0, 3.65], "volume_change_per_unit_strain": 0.61, "defect": {"change_in_formation_energy_meV": [-4, 0, -23], "mean_distance_from_Be_to_its_10_nearest_Si_Å": [2.609, 2.616, 2.623]}}}, "run_times": ["PBEsol relaxation, in the DFT code (108 atoms): 12 s on 32 vCPUs (AMD EPYC).", "PBEsol relaxation and search for lower states of the perfect supercell, in the DFT code (108 atoms): 67 s on 32 vCPUs (AMD EPYC).", "PBEsol relaxation and search for lower states, in the DFT code (108 atoms): 150 s on 32 vCPUs (Intel Xeon).", "PBEsol relaxations and searches for lower states under strain of the perfect supercell, in the DFT code, 3 runs (108 atoms): 133 to 243 s each on 32 vCPUs (AMD EPYC).", "PBEsol relaxations and searches for lower states under strain, in the DFT code, 3 runs (108 atoms): 409 to 1,248 s each on 32 vCPUs (AMD EPYC, AMD EPYC 9755, Intel Xeon).", "r²SCAN relaxation and search for lower states of the perfect supercell, in the DFT code (108 atoms): 162 s on 32 vCPUs (AMD EPYC).", "r²SCAN relaxation and search for lower states, in the DFT code (108 atoms): 417 s on 32 vCPUs (Intel Xeon).", "RPBE relaxation and search for lower states of the perfect supercell, in the DFT code (108 atoms): 75 s on 32 vCPUs (AMD EPYC).", "RPBE relaxation and search for lower states, in the DFT code (108 atoms): 214 s on 32 vCPUs (AMD EPYC 9755)."]}